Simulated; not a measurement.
{"formula": "CdC10N2H8I2", "space_group": "Cmmm", "property": "infrared spectrum", "method": {"name": "r²SCAN+rVV10, from the harmonic vibrations at Γ and the Born charges, with the response to a field in r²SCAN", "program": "dft", "known_error": "In our tests of r²SCAN on 200 measured infrared and Raman lines of 41 crystals, half of the frequencies were within 1.6% and nine in ten within 7%, soft ones worst, but no intensity was compared with a measurement."}, "notes": ["By symmetry, the optical modes are 11Ag + 11B1g + 6B2g + 5B3g, seen in Raman spectra alone; 7B1u + 11B2u + 11B3u, seen in infrared spectra alone; and 4Au, seen in neither.", "Only a few kinds of bond are examined in naming a mode's motion, so it may also stretch others.", "The lines are at their harmonic, transverse frequencies, and a negative one is imaginary. Stability away from Γ wasn't calculated. Intensities are areas, averaged over directions and for a mole of the formula as it's written. A relative one has the largest as 100, and is null where symmetry forbids the line. Brackets give the direction of the field that is absorbed. Only the main shares of the kinetic energy are given.", "Harmonic stretches of bonds to H lie several per cent above the real ones.", "The values leave out spin–orbit coupling.", "The remaining notes are on the crystal's structure and ground state.", "The gap in r²SCAN+rVV10 is typically 20 to 30% too narrow, by our tests.", "With spin–orbit coupling a gap in r²SCAN+rVV10 is usually too narrow, so it needn't be nearer the real one than the gap without."], "caution": "Some of these results are doubtful; see the notes after them.", "values": {"infrared_active_lines": 29, "strongest_line_cm-1": 1639, "its_intensity_km_per_mol": 352, "total_intensity_km_per_mol": 1684, "highest_polar_longitudinal_frequency_cm-1": 3205, "lines": [{"frequency_cm-1": -25, "symmetry": "Au", "relative_intensity": null, "raman_active": false, "kinetic_energy": "C 76%, H 24%", "motion": "bends C₁₀H₈N₂ groups"}, {"frequency_cm-1": 42, "symmetry": "B3g", "relative_intensity": null, "raman_active": true, "kinetic_energy": "C 78%, H 22%", "motion": "turns C₁₀H₈N₂ groups"}, {"frequency_cm-1": 52, "symmetry": "B1g", "relative_intensity": null, "raman_active": true, "kinetic_energy": "I 98%"}, {"frequency_cm-1": 60, "symmetry": "B1u (∥ c)", "relative_intensity": 5, "raman_active": false, "kinetic_energy": "C 50%, Cd 44%"}, {"frequency_cm-1": 64, "symmetry": "B3g", "relative_intensity": null, "raman_active": true, "kinetic_energy": "I 100%"}, {"frequency_cm-1": 78, "symmetry": "B3u (∥ a)", "relative_intensity": 7, "raman_active": false, "kinetic_energy": "I 51%, Cd 29%, C 16%"}, {"frequency_cm-1": 86, "symmetry": "B2g", "relative_intensity": null, "raman_active": true, "kinetic_energy": "C 65%, N 29%", "motion": "turns C₁₀H₈N₂ groups"}, {"frequency_cm-1": 90, "symmetry": "B2u (∥ b)", "relative_intensity": 0, "raman_active": false, "kinetic_energy": "C 60%, I 22%", "motion": "shifts C₁₀H₈N₂ groups"}, {"frequency_cm-1": 92, "symmetry": "B1u (∥ c)", "relative_intensity": 29, "raman_active": false, "kinetic_energy": "I 46%, Cd 34%, C 18%"}, {"frequency_cm-1": 94, "symmetry": "Ag", "relative_intensity": null, "raman_active": true, "kinetic_energy": "I 100%"}, {"frequency_cm-1": 124, "symmetry": "B2u (∥ b)", "relative_intensity": 18, "raman_active": false, "kinetic_energy": "Cd 69%, I 29%"}, {"frequency_cm-1": 133, "symmetry": "B1g", "relative_intensity": null, "raman_active": true, "kinetic_energy": "C 60%, N 31%", "motion": "turns C₁₀H₈N₂ groups"}, {"frequency_cm-1": 150, "symmetry": "B1u (∥ c)", "relative_intensity": 2, "raman_active": false, "kinetic_energy": "C 45%, N 44%", "motion": "bends C₁₀H₈N₂ groups"}, {"frequency_cm-1": 176, "symmetry": "B3u (∥ a)", "relative_intensity": 12, "raman_active": false, "kinetic_energy": "Cd 50%, C 41%"}, {"frequency_cm-1": 236, "symmetry": "B2u (∥ b)", "relative_intensity": 4, "raman_active": false, "kinetic_energy": "C 63%, N 22%", "motion": "bends C₁₀H₈N₂ groups"}, {"frequency_cm-1": 255, "symmetry": "B2g", "relative_intensity": null, "raman_active": true, "kinetic_energy": "C 55%, N 35%", "motion": "bends C₁₀H₈N₂ groups"}, {"frequency_cm-1": 369, "symmetry": "Ag", "relative_intensity": null, "raman_active": true, "kinetic_energy": "C 66%, N 29%", "motion": "bends C₁₀H₈N₂ groups"}, {"frequency_cm-1": 376, "symmetry": "Au", "relative_intensity": null, "raman_active": false, "kinetic_energy": "C 64%, H 36%", "motion": "bends C₁₀H₈N₂ groups"}, {"frequency_cm-1": 389, "symmetry": "B3g", "relative_intensity": null, "raman_active": true, "kinetic_energy": "C 66%, H 34%", "motion": "bends C₁₀H₈N₂ groups"}, {"frequency_cm-1": 434, "symmetry": "B1g", "relative_intensity": null, "raman_active": true, "kinetic_energy": "C 82%, H 16%", "motion": "bends C₁₀H₈N₂ groups"}, {"frequency_cm-1": 460, "symmetry": "B1u (∥ c)", "relative_intensity": 31, "raman_active": false, "kinetic_energy": "C 55%, N 26%, H 18%", "motion": "bends C₁₀H₈N₂ groups"}, {"frequency_cm-1": 564, "symmetry": "B2g", "relative_intensity": null, "raman_active": true, "kinetic_energy": "C 47%, H 38%", "motion": "bends C₁₀H₈N₂ groups"}, {"frequency_cm-1": 640, "symmetry": "B3u (∥ a)", "relative_intensity": 33, "raman_active": false, "kinetic_energy": "C 66%, N 29%", "motion": "bends C₁₀H₈N₂ groups"}, {"frequency_cm-1": 669, "symmetry": "B1g", "relative_intensity": null, "raman_active": true, "kinetic_energy": "C 91%", "motion": "bends C₁₀H₈N₂ groups"}, {"frequency_cm-1": 692, "symmetry": "B2u (∥ b)", "relative_intensity": 1, "raman_active": false, "kinetic_energy": "C 91%", "motion": "bends C₁₀H₈N₂ groups"}, {"frequency_cm-1": 740, "symmetry": "B2g", "relative_intensity": null, "raman_active": true, "kinetic_energy": "C 42%, H 36%, N 22%", "motion": "bends C₁₀H₈N₂ groups"}, {"frequency_cm-1": 746, "symmetry": "B1u (∥ c)", "relative_intensity": 9, "raman_active": false, "kinetic_energy": "C 63%, H 19%, N 17%", "motion": "bends C₁₀H₈N₂ groups"}, {"frequency_cm-1": 785, "symmetry": "Ag", "relative_intensity": null, "raman_active": true, "kinetic_energy": "C 73%, N 18%"}, {"frequency_cm-1": 803, "symmetry": "B1u (∥ c)", "relative_intensity": 73, "raman_active": false, "kinetic_energy": "H 76%, C 20%", "motion": "bends C₁₀H₈N₂ groups"}, {"frequency_cm-1": 839, "symmetry": "Au", "relative_intensity": null, "raman_active": false, "kinetic_energy": "H 76%, C 24%", "motion": "bends C₁₀H₈N₂ groups"}, {"frequency_cm-1": 855, "symmetry": "B3g", "relative_intensity": null, "raman_active": true, "kinetic_energy": "H 78%, C 22%", "motion": "bends C₁₀H₈N₂ groups"}, {"frequency_cm-1": 856, "symmetry": "B2g", "relative_intensity": null, "raman_active": true, "kinetic_energy": "C 60%, H 40%", "motion": "bends C₁₀H₈N₂ groups"}, {"frequency_cm-1": 963, "symmetry": "B2g", "relative_intensity": null, "raman_active": true, "kinetic_energy": "H 68%, C 32%", "motion": "bends C₁₀H₈N₂ groups"}, {"frequency_cm-1": 968, "symmetry": "B1u (∥ c)", "relative_intensity": 0, "raman_active": false, "kinetic_energy": "H 74%, C 26%", "motion": "bends C₁₀H₈N₂ groups"}, {"frequency_cm-1": 977, "symmetry": "Au", "relative_intensity": null, "raman_active": false, "kinetic_energy": "H 65%, C 35%", "motion": "bends C₁₀H₈N₂ groups"}, {"frequency_cm-1": 982, "symmetry": "B3g", "relative_intensity": null, "raman_active": true, "kinetic_energy": "H 66%, C 34%", "motion": "bends C₁₀H₈N₂ groups"}, {"frequency_cm-1": 1026, "symmetry": "B3u (∥ a)", "relative_intensity": 16, "raman_active": false, "kinetic_energy": "C 62%, N 32%", "motion": "stretches C–C symmetrically"}, {"frequency_cm-1": 1033, "symmetry": "Ag", "relative_intensity": null, "raman_active": true, "kinetic_energy": "C 59%, N 34%"}, {"frequency_cm-1": 1060, "symmetry": "B3u (∥ a)", "relative_intensity": 5, "raman_active": false, "kinetic_energy": "C 83%", "motion": "bends C₁₀H₈N₂ groups"}, {"frequency_cm-1": 1092, "symmetry": "B3u (∥ a)", "relative_intensity": 16, "raman_active": false, "kinetic_energy": "H 53%, C 39%", "motion": "bends C₁₀H₈N₂ groups"}, {"frequency_cm-1": 1114, "symmetry": "Ag", "relative_intensity": null, "raman_active": true, "kinetic_energy": "C 54%, H 36%"}, {"frequency_cm-1": 1127, "symmetry": "B1g", "relative_intensity": null, "raman_active": true, "kinetic_energy": "H 67%, C 26%", "motion": "bends C₁₀H₈N₂ groups"}, {"frequency_cm-1": 1158, "symmetry": "B2u (∥ b)", "relative_intensity": 2, "raman_active": false, "kinetic_energy": "H 50%, C 42%"}, {"frequency_cm-1": 1239, "symmetry": "B3u (∥ a)", "relative_intensity": 34, "raman_active": false, "kinetic_energy": "H 80%, C 20%", "motion": "bends C₁₀H₈N₂ groups"}, {"frequency_cm-1": 1278, "symmetry": "Ag", "relative_intensity": null, "raman_active": true, "kinetic_energy": "H 80%, C 20%", "motion": "bends C₁₀H₈N₂ groups"}, {"frequency_cm-1": 1302, "symmetry": "B2u (∥ b)", "relative_intensity": 0, "raman_active": false, "kinetic_energy": "C 65%, H 23%"}, {"frequency_cm-1": 1307, "symmetry": "Ag", "relative_intensity": null, "raman_active": true, "kinetic_energy": "C 77%, H 23%", "motion": "stretches C–C"}, {"frequency_cm-1": 1315, "symmetry": "B1g", "relative_intensity": null, "raman_active": true, "kinetic_energy": "C 69%, N 30%", "motion": "stretches C–N antisymmetrically"}, {"frequency_cm-1": 1367, "symmetry": "B2u (∥ b)", "relative_intensity": 0, "raman_active": false, "kinetic_energy": "H 61%, N 21%, C 18%", "motion": "bends C₁₀H₈N₂ groups"}, {"frequency_cm-1": 1370, "symmetry": "B1g", "relative_intensity": null, "raman_active": true, "kinetic_energy": "H 74%, C 25%", "motion": "bends C₁₀H₈N₂ groups"}, {"frequency_cm-1": 1441, "symmetry": "B2u (∥ b)", "relative_intensity": 44, "raman_active": false, "kinetic_energy": "C 51%, H 46%"}, {"frequency_cm-1": 1462, "symmetry": "B1g", "relative_intensity": null, "raman_active": true, "kinetic_energy": "C 48%, H 39%", "motion": "stretches C–C"}, {"frequency_cm-1": 1519, "symmetry": "B3u (∥ a)", "relative_intensity": 7, "raman_active": false, "kinetic_energy": "C 48%, H 47%"}, {"frequency_cm-1": 1554, "symmetry": "Ag", "relative_intensity": null, "raman_active": true, "kinetic_energy": "C 53%, H 42%"}, {"frequency_cm-1": 1567, "symmetry": "B2u (∥ b)", "relative_intensity": 14, "raman_active": false, "kinetic_energy": "C 70%, N 17%"}, {"frequency_cm-1": 1598, "symmetry": "B1g", "relative_intensity": null, "raman_active": true, "kinetic_energy": "C 83%", "motion": "stretches C–C"}, {"frequency_cm-1": 1639, "symmetry": "B3u (∥ a)", "relative_intensity": 100, "raman_active": false, "kinetic_energy": "C 85%", "motion": "stretches C–C antisymmetrically"}, {"frequency_cm-1": 1642, "symmetry": "Ag", "relative_intensity": null, "raman_active": true, "kinetic_energy": "C 83%", "motion": "stretches C–C antisymmetrically"}, {"frequency_cm-1": 3166, "symmetry": "B1g", "relative_intensity": null, "raman_active": true, "kinetic_energy": "H 92%", "motion": "stretches C–H"}, {"frequency_cm-1": 3167, "symmetry": "B2u (∥ b)", "relative_intensity": 6, "raman_active": false, "kinetic_energy": "H 92%", "motion": "stretches C–H"}, {"frequency_cm-1": 3168, "symmetry": "B3u (∥ a)", "relative_intensity": 0, "raman_active": false, "kinetic_energy": "H 92%", "motion": "stretches C–H"}, {"frequency_cm-1": 3169, "symmetry": "Ag", "relative_intensity": null, "raman_active": true, "kinetic_energy": "H 92%", "motion": "stretches C–H"}, {"frequency_cm-1": 3191, "symmetry": "B3u (∥ a)", "relative_intensity": 0, "raman_active": false, "kinetic_energy": "H 91%", "motion": "stretches C–H"}, {"frequency_cm-1": 3191, "symmetry": "B1g", "relative_intensity": null, "raman_active": true, "kinetic_energy": "H 91%", "motion": "stretches C–H"}, {"frequency_cm-1": 3204, "symmetry": "Ag", "relative_intensity": null, "raman_active": true, "kinetic_energy": "H 92%", "motion": "stretches C–H"}, {"frequency_cm-1": 3205, "symmetry": "B2u (∥ b)", "relative_intensity": 8, "raman_active": false, "kinetic_energy": "H 92%", "motion": "stretches C–H"}]}, "structure": {"cell": {"a": 11.78, "b": 13.044, "c": 4.134}, "sites": [["N", "4g", 0.1993, 0, 0], ["H", "8p", 0.0841, 0.3344, 0], ["H", "8p", 0.2077, 0.1576, 0], ["Cd", "2a", 0, 0, 0], ["C", "4g", 0.4373, 0, 0], ["C", "8p", 0.1249, 0.4087, 0], ["C", "8p", 0.2422, 0.4122, 0], ["I", "4j", 0, 0.1659, 0.5]], "relaxed_in": "r²SCAN+rVV10", "starting_structure": "a measured one from the Crystallography Open Database"}, "ground_state": {"method": "r²SCAN+rVV10", "program": "dft", "energy_above_hull_meV_per_atom": 194, "magnetic_order": "none"}, "notes_on_the_results": {"notes": ["The Born charges, as means over directions and each element's atoms, are −0.86 for N, 0.13 for H, 2.63 for Cd, 0.04 for C and −1.19 for I. A line's dipole needn't follow from the mean Born charges, since their principal values run from −1.46 to −0.54 for N, from −0.77 to 0.62 for C and from −1.52 to −0.76 for I.", "The lowest vibration at Γ, at 25i cm⁻¹, is too near zero to tell whether the crystal would distort."]}, "run_times": {"this_property": ["r²SCAN+rVV10 finite-difference Γ-point phonons with their ground state (23 atoms, 48 k-points): 1.7 min on 16 vCPUs (AMD EPYC).", "r²SCAN DFPT permittivity and Born charges with their ground state (23 atoms, 48 k-points, further k-points of its own for the field's response): 31 s on 16 vCPUs (AMD EPYC).", "Together these used 36 vCPU-minutes."]}}